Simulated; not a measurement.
{"formula": "CaFeInO4", "space_group": "Cmcm", "property": "magnetocrystalline anisotropy and orbital moments", "method": {"name": "r²SCAN with spin–orbit coupling, in the projected form, by second variation", "program": "dft", "known_error": "On insulators with first-row d³ or high-spin d⁵ ions in our tests, it missed the measured anisotropy by up to 0.35 meV per magnetic atom. On eight of those in the DFT code, second variation missed by up to 0.13 meV, which was half of that crystal's measured value, and gave the wrong sign for one with a tiny anisotropy. r²SCAN has no unique form for spins that can tilt. On 60 random magnets with small cells, in the DFT code but with older PAW data and coarser k-meshes, the spin–orbit part in its multicollinear form, which we trust less, differed from the projected form's by a median of 21%, and had the other sign for 6. In the projected form, second variation came within 10% of self-consistent runs for 56 of the 58 of those that had both."}, "notes": ["These values belong to the calculated collinear order, which may well not be the real one, and another order would have others.", "In the calculated order, spins are opposed in half of the Fe–Fe pairs at 4.38 Å and in half at 4.94 Å. The real crystal's pattern can be another.", "The anisotropy is for 0 K, and includes the dipolar energy. We haven't tested the orbital moments against measurements.", "An element's sites are numbered as they come in the structure.", "The remaining notes are on the crystal's structure and ground state.", "In our tests on oxides, the gap in r²SCAN with a U missed measured ones by 0.5 eV on average, and was about as often too wide as too narrow.", "r²SCAN+U can choose the wrong magnetic order, or give one to a crystal that really has none."], "values": {"anisotropy_constant_MJ_per_m3": 0.24, "anisotropy_energy_meV_per_magnetic_atom": 0.15, "easy_axis": "[0 1 0.03]", "hard_axis": "[0 −0.01 1]", "direction_is_clear_of_the_known_error": false, "orbital_moments_μB": {"spins along [0 1 0.03]": {"Fe": 0.016}, "spins along a": {"Fe": 0.014}}}, "structure": {"cell": {"a": 6.122, "b": 9.593, "c": 6.683}, "sites": [["Ca", "4a", 0, 0, 0], ["Fe", "4c", 0, 0.3526, 0.25], ["In", "4c", 0, 0.6561, 0.25], ["O", "8f", 0, 0.2432, 0.0185], ["O", "8g", 0.2291, 0.4898, 0.25]], "relaxed_in": "r²SCAN+U (U = 2.5 eV on Fe)", "starting_structure": "a calculated one from the Alexandria database"}, "ground_state": {"method": "r²SCAN+U", "program": "dft", "energy_above_hull_meV_per_atom": 128, "magnetic_order": "antiferromagnetic"}, "notes_on_the_results": {"notes": ["Spin–orbit coupling is added to the collinear state by second variation. In r²SCAN the spin moments within atomic spheres are Fe ±3.66, O1 ±0.18, O2 ±0.17 μB. This calculation leaves out the U, so its moments and gap differ from the ground state's. Without spin–orbit coupling, and on a rough k-mesh, the gap is about 1.8 eV.", "The easiest direction comes out as [0 1 0.03]. Spins along a cost 0.148 meV per magnetic atom more, and along [0 −0.01 1], the hardest, 0.172. The barrier between the first two is K = 0.242 MJ/m³. In our tests on insulators semilocal functionals have missed by as much as this K, so which direction is easiest is in some doubt. The order has less symmetry than the crystal, and these directions are for one of its domains.", "In meV per magnetic atom, the energy along a less that along [0 1 0.03] is made of +0.132 from spin–orbit coupling in second variation and +0.016 from the dipolar fields between the atoms (without a sample's shape). Half the change in each element's spin–orbit energy is Ca +0.002, Fe +0.073, In +0.065, O −0.008. That splits what two elements cause together equally between them, and would add up to the first part if second order were exact.", "Orbital moments are means over a site's atoms, projected on orthogonalised (Löwdin) atomic orbitals, in second variation, and positive where parallel to the atom's spin.", "The dipolar part is summed over the spin density of the run without spin–orbit coupling. It leaves out each atom's field on itself, taking an atom to be all the points that lie nearest to it. With touching spheres as the atoms, it would be +0.005 meV per magnetic atom, in place of +0.016.", "In its projected form, r²SCAN sees the spin density only along the direction that is being tested, so a tilt of the spins away from that direction has no exchange field.", "The finest k-mesh has 256 points, with a smearing of 0.05 eV. The directions are compared by their free energies at that smearing. The PAW data and the cutoff, of 594 eV, are the defaults of the DFT code."]}, "run_times": {"this_property": ["r²SCAN single point (28 atoms, 32 k-points, spin-polarised): 24 s on 8 vCPUs (Intel Xeon).", "NumPy and SciPy, dipolar sum over the spin density: 16 s on 8 vCPUs (Intel Xeon).", "r²SCAN single point with force-theorem magnetic anisotropy, continued from the converged state, 2 runs (28 atoms, 32 k-points, spin-polarised): 93 s and 5.0 min (256-point k-mesh for the non-self-consistent bands) on 8 vCPUs (Intel Xeon).", "Together these used 57 vCPU-minutes."]}}